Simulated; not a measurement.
{"reaction": "[AsO₂(HPO₄)(OH)]²⁻ + 2 H⁺ + 2 e⁻ ⇌ [As(PO₄)(OH)₂]²⁻ + H₂O", "what": "Reduction of As(V) with 1 × phosphate, at a net charge of −2, to As(III), with a proton for each electron", "ligand": {"name": "phosphate", "as_a_neutral_molecule": "H₃PO₄", "SMILES_without_its_movable_protons,_and_with_its_donors_numbered": "[O-:1]P([O-:2])([O-:3])=[O:4]"}, "about": "An equilibrium in water at 25 °C and infinite dilution, of the sort that decides what wet etches, cleans and polishes dissolve and keep in solution. A complex here has one central atom, and is given in its lowest form found, with whatever number of bound waters that has. Ions and ligands are crossed to fill series, so many of these species would really precipitate, polymerise or react further, or form too slowly to be seen, and none of that is considered.", "series": ["Reduction of M(V) with 1 × phosphate, at a net charge of −2, to M(III), with a proton for each electron", "Reduction of As(V) with 1 × L, at a net charge of −2, to As(III), with a proton for each electron", "Reduction of As(V) with n × phosphate, at a net charge of −2, to As(III), with a proton for each electron", "Reduction of As(V) with 1 × phosphate, at a net charge of q, to As(III), with a proton for each electron"], "method": {"solvent": "There are two models of the water, both inside a continuum. The fuller one gives each solute 12 explicit outer waters, beyond any that are bound to its centre. The other has no outer waters. The continuum has no hydrogen bonds, and hydrates small or highly charged ions too weakly, so without outer waters a reaction that neutralises charge is often too favourable by many powers of ten.", "structures": "The learned potential OrbMol-v2, with a cheap continuum and corrections from DFT, searched the number of bound waters, the donors, the protons' places, the shape and the conformation. The lowest forms were then relaxed in B3LYP-D4 by PySCF, in C-PCM water with SMD's radii, with def2-SVP on H to F, def2-TZVP on heavier atoms (less the main groups' f functions), and diffuse functions on N, chalcogens and halogens. They were ranked by their free energy in ωB97M-V, the main method, less 8 kJ/mol for each bound water, which is our estimate of its gain from outer waters. The lowest was given outer waters, as were any close second and any likely form with one or two more bound waters, which may last only among outer ones. The lowest of those was then taken, by that method and the potential's vibrations, or by DFT's own where those were in doubt. It's used in every method. The model with no outer waters uses the form from which that cluster was begun, which needn't be its own lowest. Except under its clusters, a species is described below as it is with no outer waters.", "outer_waters": "The learned potential searched about 250 arrangements of the outer waters on that form, and B3LYP-D4 relaxed the whole of the likeliest cluster in which the solute keeps its protons and ligands. Its vibrations are from one-sided differences of DFT's forces, less the potential's estimate of their anharmonic error. A solute X has the chemical potential of X(H₂O)₁₂, less that of (H₂O)₁₂ at a twelfth of the liquid's concentration. One minimum so stands for the liquid's many arrangements. Bound waters may come off as it relaxes, which leaves more than 12 outer ones, and those further ones are subtracted at water's own chemical potential. The solute's conformation isn't searched again among the waters, so it may keep an inner hydrogen bond that they would really open. A free ligand, or an ion with only water's ligands, usually has the mean of two or three independent searches. Any CCSD(T) value with outer waters is ωB97M-V's, plus what CCSD(T) changes in the reaction without them, in which each proton is for this counted as H₃O⁺ less H₂O. There is none if a species has another form among the waters.", "free_energies": "All methods share the terms for nuclear motion: a rigid rotor with B3LYP-D4's unscaled harmonic vibrations, from differences of its forces, with Grimme's free-rotor entropy for modes under about 100 cm⁻¹. Small imaginary wavenumbers, which waters' nearly free turns often give, count as real. The terms include the spin's multiplicity and the symmetry number, which for a complex and its clusters is that of its donors on the nearest ideal polyhedron, halved if it's chiral and its ligand isn't. A linear complex has the whole molecule's, if that is larger. Other forms, conformers and orbital degeneracy aren't counted. Solutes are at 1 mol/L, and water is the pure liquid.", "energies": "Final energies are single points by PySCF, in the def2-TZVPD basis with density fitting, in SMD's continuum of water at 25 °C, with SMD18's radii for Br and I and at least 2 Å for each metal. Elements past Kr have def2's scalar-relativistic core potentials, and there is no other relativity, no spin–orbit coupling and no counterpoise correction. The second continuum is C-PCM, with 1.2 times the van der Waals radii (1.32 Å for H, and at least 2.4 Å for metals) and no surface tensions. The values in a vacuum are on the same structures. There most ions with two or more negative charges don't bind their last electrons, which only the basis holds in. CCSD(T) is a composite estimate of its basis limit in a vacuum, with ωB97M-V's solvation energy added: Hartree–Fock in quadruple zeta, MP2's correlation extrapolated from triple and quadruple zeta (both by PySCF), and Psi4's DLPNO-CCSD(T) less its local MP2 in triple zeta, with its normal cut-offs, but for a tight one on pairs and looser ones on triples. The bases are jun-cc-pV(n+d)Z for H, B to F and Al to Cl, cc-pwCVnZ for the d block, and aug-cc-pwCVnZ less its highest diffuse shell for the heavier p block, with core potentials from Cu on. The d block's outer cores and the heavier p block's d shells are correlated, and other cores are frozen. On 14 small reactions of ours, the local approximation was 0.014 eV (0.6% of their mean size) from canonical CCSD(T) on average, and at most 0.04 eV (3%), and bound every complex a little too weakly.", "water": "With outer waters, a water molecule's chemical potential is the step from (H₂O)₁₂ to (H₂O)₁₃, by the means of about 16 searches of each. Without them, it's that of one molecule in the continuum, at 55.34 mol/L.", "electrons": "The electron is at the standard hydrogen electrode, with H₂ gas at 1 bar calculated in the same method.", "properties": "Charges, spins and Wiberg's bond orders are of ωB97M-V's orbitals in SMD, in intrinsic atomic orbitals that are built on the free atoms' Hartree–Fock orbitals. The frontier levels are that calculation's too, where the lowest empty one is often a diffuse state, and the dipole is about the centre of mass.", "tests": "Of 464 species that were searched again with twice the starts, 13 came out over 14 kJ/mol lower with outer waters, which is 2.5 powers of ten in a constant, and 13 as much higher. The largest fall was 25 kJ/mol. Of 925 searches of outer waters on ions that had several, 1 ended over 25 kJ/mol above their middle one, or the lower of two. Such a stray is left out, but wouldn't be noticed in a complex with a ligand, which nearly always has only one. In 189 reactions with no outer waters, ωB97M-V/def2-QZVPPD was 2.9 kJ/mol from the main method on average (4.2% of their free energies' mean size). In 189 reactions with no outer waters, ωB97M-V by Psi4 was 0.9 kJ/mol from the main method on average (1.3% of their free energies' mean size).", "runs": "The runs below include those on rival forms, whose warnings needn't apply to the forms that are used."}, "results": [{"model": "with 12 outer waters", "equation": "[AsO₂(HPO₄)(OH)]²⁻ + 2 H⁺ + 2 e⁻ ⇌ [As(PO₄)(OH)₂]²⁻ + H₂O", "known_error": "Against 76 potentials that were measured, or follow from measured constants, ωB97M-V's values with 12 outer waters were 0.20 V off on average (34% of their mean size), with a mean error of +0.12. The other methods' average misses were: PBE0-D3(BJ) 0.19, r²SCAN-D4 0.31, CCSD(T) 0.08 (on 12). Between like-charged cases that differ only in the ion or the ligand, the 104 changes were off by 35% of their measured mean size, and 96% of the 83 of 0.2 V or more had the right sign. Within one oxidation state, the 46 changes were off by 14% of their measured mean size, and 100% of the 35 of 0.2 V or more had the right sign. The check of ωB97M-V, whose marks were 0.3 V, 50% and 85%, was passed. For the 2 with this case's charges, the mean error was −0.12. For the 4 with this ion, the mean error was −0.14. For the 2 with this ligand, the mean error was −0.11.", "scatter": "Independent searches of one solute's outer waters scatter by about 6 kJ/mol, which here is a standard deviation of about 0.04 in the value.", "standard potential against the hydrogen electrode, in V": {"ωB97M-V": 0.43, "PBE0-D3(BJ)": 0.4, "r²SCAN-D4": 0.32, "CCSD(T)": 0.44}, "agreement": "The 4 methods agree in sign, and span 0.12, or 28% of ωB97M-V's value. They share the structures and the model of the water, whose errors aren't in that spread."}, {"model": "with no outer waters", "equation": "[AsO₂(HPO₄)(OH)]²⁻ + 2 H⁺ + 2 e⁻ ⇌ [As(PO₄)(OH)₂]²⁻ + H₂O", "known_error": "Against 76 potentials that were measured, or follow from measured constants, ωB97M-V's values with no outer waters were 0.47 V off on average (83% of their mean size), with a mean error of +0.43. The other methods' average misses were: PBE0-D3(BJ) 0.36, r²SCAN-D4 0.27, LC-ωPBE-D3(BJ) 0.44, CCSD(T) 0.29 (on 12). Between like-charged cases that differ only in the ion or the ligand, the 104 changes were off by 29% of their measured mean size, and 99% of the 83 of 0.2 V or more had the right sign. Within one oxidation state, the 46 changes were off by 18% of their measured mean size, and 100% of the 35 of 0.2 V or more had the right sign. The check of ωB97M-V, whose marks were 0.3 V, 50% and 85%, was missed. For the 2 with this case's charges, the mean error was −0.19. For the 4 with this ion, the mean error was −0.11. For the 2 with this ligand, the mean error was +0.31.", "standard potential against the hydrogen electrode, in V": {"ωB97M-V": 0.51, "PBE0-D3(BJ)": 0.48, "r²SCAN-D4": 0.39, "LC-ωPBE-D3(BJ)": 0.44, "CCSD(T)": 0.51}, "agreement": "The 5 methods agree in sign, and span 0.12, or 24% of ωB97M-V's value. They share the structures and the model of the water, whose errors aren't in that spread.", "in_another_continuum": {"ωB97M-V in C-PCM": 0.43}}], "change_per_unit_of_pH_V": -0.059, "free_energy's_parts_kJ_per_mol, with H₂ as the reductant": {"ωB97M-V energy in a vacuum": -5.0, "ωB97M-V SMD solvation": -116.7, "B3LYP-D4 nuclear motion, with spin and symmetry": 23.8, "total with no outer waters": -97.8, "ωB97M-V change to the model with outer waters": 14.8, "total with 12 outer waters": -83.1}, "species": [{"species": "[AsO₂(HPO₄)(OH)]²⁻", "spin": "singlet", "coordination_number": 4, "shape": "tetrahedral", "bonds_to_the_centre": [{"donor": "phosphoryl O of HPO₄", "B3LYP-D4_lengths_Å": [1.814], "ωB97M-V_bond_orders": [0.62]}, {"donor": "O", "B3LYP-D4_lengths_Å": [1.646, 1.668], "ωB97M-V_bond_orders": [1.17, 1.07]}, {"donor": "OH", "B3LYP-D4_lengths_Å": [1.772], "ωB97M-V_bond_orders": [0.72]}], "ωB97M-V_charges_e": {"As": 2.11, "HPO₄": -1.5, "OH": -0.48, "O, on average": -1.06}, "the_ligands'_movable_protons_are_on": {"phosphoryl O": 1}, "most_positive_proton": {"on": "O", "ωB97M-V_charge_e": 0.395, "B3LYP-D4_bond_length_Å": 0.993}, "ωB97M-V_levels_eV": {"highest filled": -10.158, "lowest empty": 0.79}, "ωB97M-V_dipole_D": 4.12, "ωB97M-V_SMD_solvation_energy_kJ_per_mol": -803.2, "CCSD_T1_diagnostic": 0.0155, "B3LYP-D4_zero_point_energy_kJ_per_mol": 125.2, "symmetry_number": 1, "searched": {"relaxations by the learned potential": 220, "constitutions ranked by DFT": 20, "forms that DFT began to relax": 9}, "other_forms": [{"form": "[AsO(HPO₄)(OH)₃]²⁻", "spin": "singlet", "shape": "trigonal bipyramidal", "donors": {"phosphoryl O of HPO₄": 1, "OH": 3, "O": 1}, "the_ligands'_movable_protons_are_on": {"phosphoryl O": 1}, "free_energy_above_it_with_no_outer_waters_kJ_per_mol": {"ωB97M-V": 22.7, "PBE0-D3(BJ)": 23.5, "r²SCAN-D4": 17.6, "LC-ωPBE-D3(BJ)": 24.2}}, {"form": "[As(PO₄)(OH)₄]²⁻", "spin": "singlet", "shape": "trigonal bipyramidal", "donors": {"phosphoryl O of PO₄": 1, "OH": 4}, "free_energy_above_it_with_no_outer_waters_kJ_per_mol": {"ωB97M-V": 27.1, "PBE0-D3(BJ)": 26.7, "r²SCAN-D4": 20.9, "LC-ωPBE-D3(BJ)": 26.1}}], "B3LYP-D4_harmonic_wavenumbers_cm⁻¹": "66 121 149 211 238 271 284 286 316 374 422 488 511 598 625 653 663 777 824 844 904 1053 1164 1197 1248 3291 3347", "B3LYP-D4_atoms_Å": "As 0.000 0.000 0.000; O 1.469 -0.940 -0.496; P 1.649 -2.461 0.065; O 0.369 -3.193 -0.244; O 1.772 -2.219 1.655; O 2.944 -3.003 -0.431; O -1.254 -1.008 -0.743; O -0.044 -0.146 1.661; O 0.037 1.467 -0.745; H 1.105 -1.539 1.941; H -0.935 -1.941 -0.635", "its_clusters_with_outer_waters": [{"hydrogen_bonds_given_to_the_outer_waters": 1, "hydrogen_bonds_taken_from_them": 10, "ωB97M-V_charge_on_them_e": -0.53, "B3LYP-D4_bonds_to_the_centre_Å": {"phosphoryl O of HPO₄": [1.785], "O": [1.654, 1.671], "OH": [1.756]}, "ωB97M-V_chemical_potential_less_that_with_no_outer_waters_kJ_per_mol": -41.3}], "the_first_cluster's_B3LYP-D4_atoms_Å": "As 0.000 0.000 0.000; O 0.646 -1.660 -0.124; P -0.202 -3.029 -0.293; O -1.582 -2.649 -0.777; O -0.247 -3.627 1.174; O 0.607 -3.957 -1.145; O -1.193 0.014 -1.289; O -0.759 0.185 1.477; O 1.251 1.015 -0.372; H -0.797 -3.065 1.833; H -1.594 -0.892 -1.295; O -3.752 -2.127 0.881; H -3.025 -2.332 0.250; H -3.760 -1.144 0.931; O 2.752 -2.920 -2.451; H 3.159 -3.639 -2.956; H 1.942 -3.318 -2.046; O -3.448 0.644 1.188; H -2.471 0.549 1.314; H -3.786 0.923 2.052; O 0.636 3.274 -1.790; H 1.253 3.948 -1.468; H 0.855 2.465 -1.266; O -1.640 -2.102 2.709; H -2.510 -2.198 2.254; H -1.297 -1.250 2.339; O 3.681 0.181 0.665; H 2.823 0.467 0.273; H 3.833 -0.732 0.317; O 0.632 0.559 3.765; H 0.130 0.447 2.917; H 0.096 0.103 4.431; O 2.459 -5.627 0.101; H 2.757 -5.070 0.838; H 1.792 -5.062 -0.352; O 2.933 -0.855 3.128; H 2.113 -0.376 3.397; H 3.213 -0.413 2.289; O 4.070 -2.454 -0.045; H 3.492 -2.858 0.640; H 3.628 -2.642 -0.905; O 2.504 -3.371 2.137; H 1.558 -3.446 1.910; H 2.602 -2.478 2.556; O -2.655 -3.647 -3.097; H -2.270 -3.302 -2.257; H -3.606 -3.704 -2.922"}, {"species": "[As(PO₄)(OH)₂]²⁻", "spin": "singlet", "coordination_number": 3, "shape": "trigonal pyramidal", "bonds_to_the_centre": [{"donor": "phosphoryl O of PO₄", "B3LYP-D4_lengths_Å": [1.833], "ωB97M-V_bond_orders": [0.76]}, {"donor": "OH", "B3LYP-D4_lengths_Å": [1.813, 1.813], "ωB97M-V_bond_orders": [0.81, 0.81]}], "ωB97M-V_charges_e": {"As": 1.33, "PO₄": -2.27, "OH, on average": -0.53}, "most_positive_proton": {"on": "O", "ωB97M-V_charge_e": 0.365, "B3LYP-D4_bond_length_Å": 1.004}, "ωB97M-V_levels_eV": {"highest filled": -9.191, "lowest empty": 1.23}, "ωB97M-V_dipole_D": 14.42, "ωB97M-V_SMD_solvation_energy_kJ_per_mol": -889.1, "CCSD_T1_diagnostic": 0.0163, "B3LYP-D4_zero_point_energy_kJ_per_mol": 114.4, "symmetry_number": 1, "searched": {"relaxations by the learned potential": 220, "constitutions ranked by DFT": 14, "forms that DFT began to relax": 7}, "other_forms": [{"form": "[AsO(HPO₄)(OH)]²⁻", "spin": "singlet", "shape": "trigonal pyramidal", "donors": {"phosphoryl O of HPO₄": 1, "O": 1, "OH": 1}, "the_ligands'_movable_protons_are_on": {"phosphoryl O": 1}, "free_energy_above_it_with_no_outer_waters_kJ_per_mol": {"ωB97M-V": 10.8, "PBE0-D3(BJ)": 9.3, "r²SCAN-D4": 7.0, "LC-ωPBE-D3(BJ)": 11.8}}], "B3LYP-D4_harmonic_wavenumbers_cm⁻¹": "69 170 204 250 262 288 330 404 442 498 542 574 597 610 722 733 743 944 1028 1104 1218 1244 3070 3090", "B3LYP-D4_atoms_Å": "As 0.000 0.000 0.000; O 0.908 -0.886 1.323; P 0.437 -0.824 2.916; O -0.992 -1.379 2.915; O 1.444 -1.672 3.658; O 0.473 0.668 3.268; O -1.650 -0.606 0.445; O -0.035 1.613 0.827; H 0.100 1.449 1.808; H -1.609 -0.916 1.399", "forms_compared_with_outer_waters": {"about": "Each is from its own search, and as DFT left it. Their free energies are by ωB97M-V and the learned potential's vibrations, and are unsure by about 10 kJ/mol. ", "forms": [{"form": "[As(PO₄)(OH)₂]²⁻", "spin": "singlet", "shape": "trigonal pyramidal", "donors": {"phosphoryl O of PO₄": 1, "OH": 2}, "free_energy_kJ_per_mol": 0}, {"form": "[AsO(HPO₄)(OH)]²⁻", "spin": "singlet", "shape": "trigonal pyramidal", "donors": {"phosphoryl O of HPO₄": 1, "O": 1, "OH": 1}, "the_ligands'_movable_protons_are_on": {"phosphoryl O": 1}, "free_energy_kJ_per_mol": 19}]}, "its_clusters_with_outer_waters": [{"hydrogen_bonds_given_to_the_outer_waters": 0, "hydrogen_bonds_taken_from_them": 10, "ωB97M-V_charge_on_them_e": -0.68, "B3LYP-D4_bonds_to_the_centre_Å": {"phosphoryl O of PO₄": [1.83], "OH": [1.816, 1.831]}, "ωB97M-V_chemical_potential_less_that_with_no_outer_waters_kJ_per_mol": -35.5}], "the_first_cluster's_B3LYP-D4_atoms_Å": "As 0.000 0.000 0.000; O 0.702 -0.534 1.604; P 0.082 -0.149 3.064; O -1.320 -0.761 3.091; O 1.052 -0.746 4.067; O 0.030 1.384 3.098; O -1.704 -0.519 0.354; O -0.112 1.772 0.450; H -0.105 1.829 1.448; H -1.799 -0.646 1.332; O 2.423 2.828 0.017; H 2.550 3.507 0.697; H 1.500 2.508 0.151; O 0.647 -3.919 1.163; H 0.677 -4.875 1.012; H -0.222 -3.758 1.611; O -2.502 3.278 0.466; H -1.655 2.807 0.309; H -3.163 2.547 0.468; O -4.094 0.980 0.617; H -3.333 0.450 0.304; H -4.028 0.886 1.599; O -2.082 3.122 3.277; H -2.245 3.298 2.324; H -1.306 2.511 3.272; O 1.514 0.891 6.273; H 1.779 1.695 5.789; H 1.322 0.257 5.544; O 2.286 -3.123 3.322; H 1.843 -2.288 3.596; H 1.759 -3.429 2.552; O 3.570 0.383 3.508; H 3.277 1.301 3.691; H 2.755 -0.133 3.700; O -3.592 0.759 3.350; H -3.194 1.656 3.425; H -2.796 0.174 3.298; O -1.656 -3.364 2.527; H -1.538 -2.404 2.763; H -2.440 -3.387 1.959; O 2.126 2.723 4.088; H 1.331 2.291 3.670; H 2.162 3.623 3.734; O 3.925 0.544 0.736; H 3.410 1.343 0.489; H 3.788 0.454 1.706"}], "run_times": ["a search by a learned potential (OrbMol-v2, with a cheap continuum), with single points and forces by B3LYP-D4 in C-PCM water in PySCF, 2 runs (13 to 17 atoms): 158 to 318 s each on 16 vCPUs (AMD EPYC).", "relaxation of the likeliest forms by B3LYP-D4 in C-PCM water, in PySCF, 2 runs (13 to 17 atoms): 314 to 443 s each on 8 vCPUs (AMD EPYC, Intel Xeon).", "a search by a learned potential (OrbMol-v2, with a cheap continuum), with single points by B3LYP-D4 in C-PCM water in PySCF (3 atoms): 18 s on 8 vCPUs (AMD EPYC).", "relaxation of the likeliest forms by B3LYP-D4 in C-PCM water, in PySCF (3 atoms): 17 s on 4 vCPUs (AMD EPYC).", "vibrations by B3LYP-D4 in C-PCM water, in PySCF, 4 runs (2 to 10 atoms): 5 to 275 s each on 4 vCPUs (AMD EPYC, Intel Xeon).", "def2-TZVPD single points in PySCF, in four functionals in SMD water, and in ωB97M-V also in C-PCM and a vacuum, 8 runs (2 to 14 atoms): 5 to 432 s each on 4 vCPUs (AMD EPYC, Intel Xeon).", "vibrations by B3LYP-D4 in C-PCM water, in PySCF, 3 runs (11 to 14 atoms): 150 to 261 s each on 16 vCPUs (AMD EPYC).", "a search for forms with more bound waters by a learned potential (OrbMol-v2, with a cheap continuum), with single points by B3LYP-D4 in C-PCM water in PySCF, 2 runs (13 to 17 atoms): 39 to 60 s each on 8 vCPUs (Intel Xeon).", "a search of outer waters by a learned potential (OrbMol-v2, with a cheap continuum), 3 runs (46 to 47 atoms): 547 to 913 s each on 32 vCPUs (AMD EPYC, Intel Xeon).", "relaxation with outer waters by B3LYP-D4 in C-PCM water, in PySCF, 3 runs (46 to 47 atoms): 655 to 1,493 s each on 16 vCPUs (AMD EPYC, Intel Xeon).", "vibrations with outer waters by B3LYP-D4 in C-PCM water, in PySCF, 4 runs (46 to 47 atoms): 1,542 to 1,852 s each on 32 vCPUs (AMD EPYC, Intel Xeon).", "def2-TZVPD single points in PySCF, in three functionals in SMD water, 3 runs (46 to 47 atoms): 872 to 934 s each on 16 vCPUs (AMD EPYC, Intel Xeon).", "relaxation by B3LYP-D4 in C-PCM water, in PySCF (2 atoms): 17 s on 4 vCPUs (AMD EPYC)."]}